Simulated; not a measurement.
{"formula": "TlNbV2O8", "space_group": "Pnma", "property": "electric field gradients and quadrupole couplings", "method": {"name": "r²SCAN", "program": "dft", "known_error": "In our tests on 74 crystals, 83 quadrupole couplings of various elements lay typically 10% from the measured ones, and within 25% four times in five, though small ones can be far off."}, "notes": ["The gradients are for atoms at rest. Vzz is the tensor's principal value of largest size. A coupling is the size of eQVzz/h, for the isotope's tabulated quadrupole moment Q (Stone, IAEA, INDC(NDS)-0833, 2021). A site's number counts its element's sites in the structure's order.", "Spin–orbit coupling is left out, which can move the gradients at and beside Tl. In our tests it moved some heavy elements' by next to nothing, and Bi's in Bi₂Se₃ by over half.", "We haven't compared a gradient at Tl with measurement, so the known error doesn't cover it.", "The remaining notes are on the crystal's structure and ground state.", "In our tests on thirteen oxides of pentavalent V, the gap in r²SCAN was from 13% narrower than the measured one to 30% wider, and more often wider."], "caution": "Some of these results are doubtful; see the notes after them.", "structure": {"cell": {"a": 15.041, "b": 5.603, "c": 8.815}, "sites": [["Tl", "4c", 0.1185, 0.25, 0.069], ["Nb", "4c", 0.3763, 0.25, 0.1752], ["V", "4c", 0.2153, 0.25, 0.48], ["V", "4c", 0.476, 0.25, 0.793], ["O", "4c", 0.1316, 0.25, 0.3655], ["O", "4c", 0.3119, 0.25, 0.3677], ["O", "4c", 0.3946, 0.25, 0.6731], ["O", "4c", 0.4371, 0.25, 0.9765], ["O", "8d", 0.0427, -0.0001, 0.7455], ["O", "8d", 0.2083, 0.5066, 0.5915]], "relaxed_in": "r²SCAN", "starting_structure": "a calculated one from the Materials Project"}, "values": {"sites": {"Tl": {"Vzz_1e21_V_per_m2": -7.25, "asymmetry": 0.65}, "Nb": {"Vzz_1e21_V_per_m2": -1.57, "asymmetry": 0.71, "Vzz_axis": "towards a neighbouring O", "isotope": "93Nb", "quadrupole_coupling_size_MHz": 12.2, "highest_NQR_line_MHz": 1.95}, "V1": {"Vzz_1e21_V_per_m2": -0.94, "asymmetry": 0.66, "isotope": "51V", "quadrupole_coupling_size_MHz": 1.18, "highest_NQR_line_MHz": 0.242}, "V2": {"Vzz_1e21_V_per_m2": 3.06, "asymmetry": 0.59, "isotope": "51V", "quadrupole_coupling_size_MHz": 3.85, "highest_NQR_line_MHz": 0.796}, "O1": {"Vzz_1e21_V_per_m2": 1.21, "asymmetry": 0.07, "isotope": "17O", "quadrupole_coupling_size_MHz": 0.747, "highest_NQR_line_MHz": 0.224}, "O2": {"Vzz_1e21_V_per_m2": 2.68, "asymmetry": 0.91, "isotope": "17O", "quadrupole_coupling_size_MHz": 1.66, "highest_NQR_line_MHz": 0.445}, "O3": {"Vzz_1e21_V_per_m2": 1.37, "asymmetry": 0.8, "isotope": "17O", "quadrupole_coupling_size_MHz": 0.846, "highest_NQR_line_MHz": 0.231}, "O4": {"Vzz_1e21_V_per_m2": -3.1, "asymmetry": 0.98, "isotope": "17O", "quadrupole_coupling_size_MHz": 1.92, "highest_NQR_line_MHz": 0.51}, "O5": {"Vzz_1e21_V_per_m2": 2.84, "asymmetry": 0.4, "isotope": "17O", "quadrupole_coupling_size_MHz": 1.76, "highest_NQR_line_MHz": 0.513}, "O6": {"Vzz_1e21_V_per_m2": 2.8, "asymmetry": 0.94, "isotope": "17O", "quadrupole_coupling_size_MHz": 1.73, "highest_NQR_line_MHz": 0.463}}}, "ground_state": {"method": "r²SCAN", "program": "dft", "energy_above_hull_meV_per_atom": 0, "magnetic_order": "none"}, "notes_on_the_results": {"notes": ["By Löwdin's projections, Nb's d orbitals hold 2.95 electrons, and dxy + dx²−y² − (dxz + dyz)/2 − dz² is −0.01, with z along the axis of Vzz. These counts move charge from anions to cations, so they compare only between sites with like neighbours, and to about 0.03 electron. A positive imbalance makes Vzz more positive, but uneven p orbitals, which aren't counted, often outweigh it.", "Where the asymmetry is near 1, Vzz's sign and axis say little."]}, "run_times": {"this_property": ["r²SCAN single point with electric field gradients (48 atoms, 60 k-points): 19 s on 16 vCPUs (AMD EPYC).", "r²SCAN single point (48 atoms, 60 k-points): 34 s on 16 vCPUs (AMD EPYC).", "Together these used 14 vCPU-minutes."]}}